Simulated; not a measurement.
{"formula": "Sc3VC3", "space_group": "Cmcm", "property": "relaxed structure and formation energy", "method": {"name": "r²SCAN", "program": "dft", "known_error": "On magnetic metals in our tests, it missed measured formation enthalpies by 0.08 eV per atom and volumes by 2% on average. Its competing phases and elements may have used any of our builds. Put on one zero, their energies agreed within 0.13 meV per atom in nine of ten, but about one magnetic run in fifty ended in another state."}, "notes": ["A learned potential took the relaxation's first steps, and DFT finished it. No distortion of lower symmetry was looked for, except any that an order of spins or orbitals brings, so the crystal may be unstable against one.", "The hull is built from a list of measured and predicted phases of these elements, in the same method. Most of those were relaxed by a learned potential and then loosely by DFT, which in a few left the potential's cell as it was.", "In our tests the cohesive energies of 22 transition metals missed by 0.4 eV per atom on average, and a compound carries its elements' errors in proportion.", "The states at the Fermi level are averaged over about 0.1 eV.", "A label such as Sc1 counts that element's sites, in the structure's order.", "The formation energy is relative to hcp Sc (ferromagnetic in r²SCAN, unlike the real metal; the moments lower that metal by about 40 meV per Sc atom), bcc V and graphite.", "Our list of phases has no other structure of this formula, so none was compared.", "r²SCAN can give a metal moments that are too large, or that the real one lacks, and can choose the wrong order."], "caution": "Some of these results are doubtful; see the notes after them.", "values": {"formation_energy_eV_per_atom": -0.59, "energy_above_hull_meV_per_atom": 63, "cohesive_energy_eV_per_atom": 6.25, "band_gap_eV": 0.0, "states_at_fermi_level_per_eV_per_atom": 0.09, "unenhanced_sommerfeld_coefficient_mJ_per_K2_per_mol_of_atoms": 0.22, "density_g_per_cm3": 3.82, "volume_Å3_per_atom": 13.78, "magnetic_order": "antiferromagnetic", "kind_of_order_is_decided_in_this_method": false, "net_moment_μB_per_formula_unit": 0.0, "dimensions_of_bonding": 3, "is_polar": false, "nearest_neighbours_Å": {"V–C": 1.87, "Sc–C": 2.29}, "neighbours": {"Sc1": "5 C (1 at 2.29, 2 at 2.35 and 2 at 2.41 Å), 2 V at 3.09 Å and 10 Sc at 3.18 to 3.29 Å", "Sc2": "5 C at 2.30 to 2.56 Å, 4 V (1 at 3.00, 2 at 3.11 and 1 at 3.50 Å) and 8 Sc at 3.20 to 3.47 Å", "V": "3 C (1 at 1.87 and 2 at 1.92 Å) and 10 Sc (8 at 3.00 to 3.11 and 2 at 3.50 Å)", "C1": "1 V at 1.87 Å and 5 Sc (1 at 2.29, 2 at 2.30 and 2 at 2.35 Å)", "C2": "1 V at 1.92 Å and 5 Sc at 2.33 to 2.56 Å"}, "lowest_mixture_of_other_formulas": [{"formula": "Sc4C3", "space_group": "I-43d", "share_of_atoms": 0.5, "formation_energy_eV_per_atom": -0.641, "structure_is_from": "the Materials Project"}, {"formula": "Sc2V2C3", "space_group": "C2/m", "share_of_atoms": 0.5, "formation_energy_eV_per_atom": -0.665, "structure_is_from": "Alexandria"}], "energy_above_that_mixture_meV_per_atom": 63}, "structure": {"cell": {"a": 8.481, "b": 9.69, "c": 4.696}, "sites": [["Sc", "4c", 0, 0.1108, 0.25], ["Sc", "8g", 0.2287, 0.3808, 0.25], ["V", "4c", 0, 0.682, 0.25], ["C", "4c", 0, 0.8748, 0.25], ["C", "8g", 0.2157, 0.621, 0.25]], "relaxed_in": "r²SCAN", "before_relaxation": {"source": "a calculated one from the Alexandria database", "space_group": "Cmcm", "cell": {"a": 8.538, "b": 9.638, "c": 4.7}, "sites": [["Sc", "4c", 0, 0.1118, 0.25], ["Sc", "8g", 0.2297, 0.3799, 0.25], ["V", "4c", 0, 0.6791, 0.25], ["C", "4c", 0, 0.8737, 0.25], ["C", "8g", 0.218, 0.6216, 0.25]]}}, "notes_on_the_results": {"notes": ["Through its 5 C, Sc1 shares edges with 8 Sc, and corners with 4 Sc (Sc–C–Sc 82 to 173°) and 5 V. Through its 5 C, Sc2 shares edges with 7 Sc and 1 V, and corners with 6 Sc (Sc–C–Sc 82 to 177°) and 3 V. Through its 3 C, V shares edges with 2 Sc, and corners with 11 Sc.", "The magnetic order is undecided, since the lowest states are too close to rank with confidence.", "It has no gap, as the valence and conduction bands overlap, by at least 0.27 eV."]}, "run_times": {"relaxation_and_ground_state": ["The learned potential PET-OMat, first guess at the structure, which DFT may not use (14 atoms): 10 s on 4 vCPUs (Intel Xeon).", "r²SCAN single point, 4 runs (14 atoms): from 12 s (180 k-points, light settings) to 30 s (180 k-points, spin-polarised, light settings) on 4 vCPUs (AMD EPYC), summing to 75 s.", "r²SCAN single point, 8 runs (spin-polarised): from 8 s (14 atoms, 192 k-points, light settings) to 25 s (28 atoms, 96 k-points, light settings) on 16 vCPUs, summing to 2.2 min.", "r²SCAN relaxation (14 atoms, 200 k-points, spin-polarised, 6 steps): 26 s on 16 vCPUs (Intel Xeon).", "r²SCAN single point, 3 runs (28 atoms, spin-polarised, light settings): from 42 s (96 k-points) to 55 s (90 k-points) on 16 vCPUs (AMD EPYC), summing to 2.5 min.", "r²SCAN single point with band energies, 3 runs (28 atoms, 256 k-points, spin-polarised): from 39 s (bands at 24 k-points) to 70 s (bands at 25 k-points) on 16 vCPUs, summing to 2.8 min.", "Together these used 2.2 vCPU-hours."]}}